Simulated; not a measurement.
{"formula": "BaSrGa2Al2", "space_group": "P4mm", "property": "Bader charges", "method": {"name": "r²SCAN, with Bader's analysis of the density", "program": "our DFT code", "known_error": "In our tests on over 100 crystals, our DFT code's and VASP's mean charges of an element differed by 0.01 e in the median, and by about 0.3 e at most, in perchlorates, where our DFT code's match a calculation with all the electrons."}, "notes": ["Sites are numbered by element in the order of the structure's list, and are given only where an element's atoms differ by 0.05 e or more.", "A Bader charge is not an oxidation state: in a salt it's usually smaller, and in an alloy it also counts how the atoms share the space.", "Our own script averages the atoms' charges, and gives any maximum of the density on a bond between two like atoms of a non-metal or metalloid to those atoms.", "Electrons between the atoms, as in an electride, count as an atom's unless the density has a maximum there."], "structure": {"cell": {"a": 4.441, "c": 8.056}, "sites": [["Ba", "1a", 0, 0, 0], ["Sr", "1b", 0.5, 0.5, 0.3573], ["Ga", "1a", 0, 0, 0.4708], ["Ga", "1b", 0.5, 0.5, 0.8613], ["Al", "2c", 0.5, 0, 0.6677]], "relaxed_in": "r²SCAN", "starting_structure": "a calculated one from the Open Quantum Materials Database"}, "values": {"mean_charges_e": {"Ba": 1.08, "Sr": 1.27, "Ga": -1.63, "Al": 0.46}, "charges_of_unlike_sites_e": {"Ga1": -1.69, "Ga2": -1.58}, "mean_basin_volumes_Å3": {"Ba": 31.2, "Sr": 23.1, "Ga": 35.1, "Al": 17.2}}, "ground_state": {"method": "r²SCAN", "program": "our DFT code", "energy_above_hull_meV_per_atom": 13, "magnetic_order": "none"}, "run_times": {"this_property": ["Our DFT code, r²SCAN single point with Bader charges (6 atoms, 576 k-points): 17 s on 4 vCPUs (AMD EPYC)."]}}